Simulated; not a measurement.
{"formula": "AcRuIrGe2", "space_group": "I-4m2", "property": "Bader charges", "method": {"name": "r²SCAN, with Bader's analysis of the density", "program": "our DFT code", "known_error": "In our tests on over 100 crystals, our DFT code's and VASP's mean charges of an element differed by 0.01 e in the median, and by about 0.3 e at most, in perchlorates, where our DFT code's match a calculation with all the electrons."}, "notes": ["A Bader charge is not an oxidation state: in a salt it's usually smaller, and in an alloy it also counts how the atoms share the space.", "Our own script averages the atoms' charges, and gives any maximum of the density on a bond between two like atoms of a non-metal or metalloid to those atoms.", "Electrons between the atoms, as in an electride, count as an atom's unless the density has a maximum there.", "The values leave out spin–orbit coupling."], "structure": {"cell": {"a": 4.3, "c": 10.693}, "sites": [["Ac", "2a", 0, 0, 0], ["Ru", "2c", 0, 0.5, 0.25], ["Ir", "2d", 0, 0.5, 0.75], ["Ge", "4e", 0, 0, 0.3624]], "relaxed_in": "r²SCAN", "starting_structure": "a calculated one from the Alexandria database"}, "values": {"mean_charges_e": {"Ac": 1.75, "Ru": -0.5, "Ir": -1.05, "Ge": -0.1}, "mean_basin_volumes_Å3": {"Ac": 23.7, "Ru": 18.8, "Ir": 21.8, "Ge": 17.2}}, "ground_state": {"method": "r²SCAN", "program": "our DFT code", "energy_above_hull_meV_per_atom": 0, "magnetic_order": "none"}, "run_times": {"this_property": ["Our DFT code, r²SCAN single point with Bader charges (5 atoms, 864 k-points): 26 s on 4 vCPUs (Intel Xeon)."]}}